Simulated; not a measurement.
{"formula": "NiB", "space_group": "Cmcm", "property": "relaxed structure and ground state", "method": {"name": "PBEsol", "program": "dft", "in_general": "The crystal is relaxed with density functional theory in a plane-wave PAW code, using PBEsol, a GGA functional, with spin. DFT starts from a learned potential's guess (PET-MAD or PET-OMat) where that lies near the starting structure, and from the starting structure too where the guess goes far. A few collinear magnetic orders are tried wherever a moment survives, and the relaxation keeps the starting symmetry unless such an order lowers it. All this is at 0 K, for perfectly ordered crystals, without zero-point energy, spin–orbit coupling, a Hubbard U or long-range dispersion forces."}, "values": {"volume_Å3_per_atom": 7.84, "density_g_per_cm3": 7.36, "formation_energy_eV_per_atom": -0.302, "band_gap_eV": 0.0, "magnetic_order": "none"}, "structure": {"cell": {"a": 2.89, "b": 7.307, "c": 2.97}, "sites": [["Ni", "4c", 0, 0.1468, 0.25], ["B", "4c", 0, 0.4318, 0.25]], "relaxed_in": "PBEsol", "starting_structure": "a measured one from the Crystallography Open Database", "before_relaxation": {"space_group": "Cmcm", "cell": {"a": 2.925, "b": 7.396, "c": 2.966}, "sites": [["Ni", "4c", 0, 0.146, 0.25], ["B", "4c", 0, 0.44, 0.25]]}}, "measured": ["Measured at an unlisted temperature: a = 2.925 Å, b = 7.396 Å and c = 2.966 Å (Wyckoff, Crystal Structures, volume 1, 1963; COD 9008947). The relaxed volume is 2.2% smaller. In the measured cell, the relaxed fractional coordinates put every atom within 0.07 Å of its measured place."], "notes_on_the_results": {"notes": ["Relaxed NiB: space group Cmcm, 4 atoms in the primitive cell, 7.84 Å³ per atom, 7.36 g/cm³", "Neighbours: Ni has 7 B (1 at 2.08, 2 at 2.13 and 4 at 2.15 Å) and 6 Ni (4 at 2.56 and 2 at 2.61 Å). B has 2 B at 1.79 Å (112° apart) and 7 Ni (1 at 2.08, 2 at 2.13 and 4 at 2.15 Å).", "Formation energy: −0.302 eV per atom, from ferromagnetic fcc Ni (space group Fm-3m) and α-rhombohedral B (space group R-3m).", "Magnetism: no moments. No lower state came from starting with parallel spins.", "Band gap (PBEsol): none, so it is a metal. The density of states at the Fermi level, averaged over about 0.1 eV, is 0.28 per eV per atom."]}, "run_times": {"this_calculation": ["PBEsol single point, 4 runs (4 atoms): from 4 s to 11 s (both of those: 972 k-points, spin-polarised, light settings) on 4 vCPUs (AMD EPYC), summing to 29 s.", "PBEsol relaxation (4 atoms, 1,200 k-points, 8 steps): 21 s on 4 vCPUs (AMD EPYC).", "PBEsol relaxation (4 atoms, 6,600 k-points, 7 steps): 11 s on 16 vCPUs (AMD EPYC).", "PBEsol single point with band energies (4 atoms, 1,440 k-points, bands at 1,042 k-points): 8 s on 4 vCPUs (AMD EPYC).", "Together these used 6.8 vCPU-minutes."]}}